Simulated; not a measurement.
{"formula": "Ca3Al3NbSi2O14", "space_group": "P321", "property": "point defect", "of": {"defect": "F on O's site", "site": ["O", "2d", "1/3", "2/3", 0.7812]}, "method": {"name": "DD-RSH-CAM supercell at one k-point, with the atoms held where r²SCAN left them after a search in PBEsol, and corrected for its size", "program": "VASP 6.6.1, with our DFT code for the band gap and the permittivities, and pydefect 0.10.1 for the correction", "known_error": "Seventeen donors' levels were 0.19 eV from measured ones on average, but the six deeper than 0.1 eV were 0.4 off and the worst 1.7."}, "notes": ["VASP then ran DD-RSH-CAM on three of the defect's structures and on the perfect cell, with the atoms held. Those are the states that were stable in r²SCAN or might become so, and the hybrid hasn't tested any other charge. The valence-band top is the perfect cell's highest level, moved by r²SCAN's step from its k-point to the true top, and the gap of 7.7 eV is DD-RSH-CAM's by our DFT code. DD-RSH-CAM's share of exact exchange falls from 100% at short range to 32% at long range, which is the inverse of the crystal's electronic permittivity, and is half way between at 0.3 Å. Where a band edge is made of d levels whose shell isn't full, DD-RSH-CAM's gap can be far too wide: by 1 to 3 eV in the monoxides from MnO to NiO (Liu et al., 2020, J. Phys.: Condens. Matter 32, 015502). In our tests it is 0.7 eV too wide in TiO₂, whose shell is empty, and in LiCoO₂, whose cobalt has no moment, it is 6.5 eV where HSE06 gives 4.2.", "Only the nearest neighbours are listed, so longer bonds may be left out.", "The remaining notes are on the crystal's structure and ground state.", "In a wide-gap oxide of Ti, V, Nb, Ta, Mo or W, the gap in r²SCAN is typically 0 to 15% below the measured edge of absorption, by our tests."], "caution": "Some of these results are doubtful; see the notes after them.", "values": {"host_band_gap_eV": 7.68, "stable_charges": [1, 0], "further_charges_may_be_stable": true, "transition_levels": [{"charges": "+1/0", "above_valence_band_eV": 5.9, "below_conduction_band_eV": 1.78}]}, "structure": {"cell": {"a": 8.011, "c": 4.911}, "sites": [["Ca", "3e", 0.4232, 0, 0], ["Al", "3f", 0.7435, 0, 0.5], ["Nb", "1a", 0, 0, 0], ["Si", "2d", "1/3", "2/3", 0.4558], ["O", "2d", "1/3", "2/3", 0.7812], ["O", "6g", 0.0905, 0.2269, 0.7579], ["O", "6g", 0.155, 0.6835, 0.3197]], "relaxed_in": "r²SCAN", "starting_structure": "a calculated one from the Materials Cloud three-dimensional crystals database, as copied in the data set Massive Atomic Diversity"}, "ground_state": {"method": "r²SCAN", "program": "our DFT code", "energy_above_hull_meV_per_atom": 17, "magnetic_order": "none"}, "notes_on_the_results": {"notes": ["Charges from +1 to −1 were calculated, in a supercell of 69 atoms whose images lie 9.4 Å apart. There, at one mean-value k-point, away from Γ, VASP relaxed 13 defect structures with PBEsol, and then, with r²SCAN, the best at each charge that the defect held. A relaxation stops, often at its first step in the second functional, once it is predicted to gain under 4 meV more in the first or 8 meV in the second, and that gain is counted. One that runs out of steps may have up to 50 meV left. The size correction (after Kumagai and Oba) uses a static permittivity of 14.0 to 17.0 by axis. Of three sites it is on the one that is lowest at a charge of +1, by 0.14 and 0.72 eV in PBEsol. Its other charges were started only there, and on another site its levels may differ.", "As the Fermi level rises through the gap, the defect's charge goes from +1 to 0. (+1/0) lies 5.90 eV above the valence-band top and 1.78 eV below the conduction-band bottom. No negative state was found to be stable in the gap (but no starting structure put a second electron into the first one's distortion).", "Counting from the valence-band top, the study from r²SCAN's energies, in HSE06's gap of 5.6 eV, has (+1/0) at 4.35 eV. That puts (+1/0) 1.24 eV below HSE06's conduction-band bottom. That study's energy at a charge of 0 isn't plain r²SCAN's, whose self-interaction tends to spread a carrier. The trapped electron's energy is taken from its orbital, as calculated in the same structure without that carrier.", "At a charge of +1, it has 1 Si at 1.64 Å, where O had 1 Si at 1.60 Å. At a charge of 0, with one unpaired electron and 91% of the atoms' spin on one Nb, it has 1 Si at 1.65 Å, where O had 1 Si at 1.60 Å.", "At a charge of 0, DD-RSH-CAM leaves a force of 0.9 eV/Å, net of any in the perfect cell, on an atom, so that state might gain up to some tenths of an eV by relaxing. With self-interaction taken out, the study in r²SCAN traps an electron 1.24 eV from the conduction-band bottom, at a charge of 0. Methods can differ by half an eV or more on such a carrier, even on one structure."]}, "run_times": {"this_property": ["Our DFT code, r²SCAN DFPT permittivity and Born charges with their ground state (23 atoms, 36 k-points, further k-points of its own for the field's response): 13 s on 16 vCPUs (AMD EPYC).", "Our DFT code, RPA@r²SCAN dielectric matrix at one q-point with its ground state (23 atoms, 2 k-points, 1,139 empty bands, 150 eV screening cutoff): 15 s on 16 vCPUs (AMD EPYC).", "Our DFT code, DD-RSH-CAM single point (23 atoms, 36 k-points): 48 s on 16 vCPUs (AMD EPYC).", "Our DFT code, DD-RSH-CAM's screened stand-in single point with band energies (23 atoms, 36 k-points, bands at 5 k-points): 74 s on 16 vCPUs (AMD EPYC).", "Our DFT code, r²SCAN single point (23 atoms, 36 k-points): 12 s on 4 vCPUs (AMD EPYC).", "Our DFT code, HSE06 single point with band energies (23 atoms, 36 k-points, bands at 5 k-points): 79 s on 16 vCPUs (AMD EPYC).", "Our DFT code, r²SCAN single point with band energies (23 atoms, 72 k-points, bands at 4 k-points): 16 s on 4 vCPUs (AMD EPYC).", "Our DFT code, r²SCAN DFPT Γ-point phonons, permittivity and Born charges with their ground state (23 atoms, 36 k-points, further k-points of its own for the field's response): 42 s on 16 vCPUs (AMD EPYC).", "pydefect, finite-size charge corrections, 17 runs: 2 to 4 s each on 4 vCPUs, summing to 51 s.", "Its runs, timed or not, include those on the perfect crystal, and the semilocal search for the defect's structures."]}}